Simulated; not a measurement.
{"formula": "LiVO2", "space_group": "R-3m", "property": "relaxed structure and ground state", "method": {"name": "PBE+D3", "program": "dft", "in_general": "The crystal is relaxed with density functional theory in a plane-wave PAW code, using PBE+D3, with spin. That is PBE, a GGA functional, with the D3(BJ) correction for dispersion forces. DFT starts from a learned potential's guess (PET-MAD or PET-OMat) where that lies near the starting structure, and from the starting structure too where the guess goes far. A few collinear magnetic orders are tried wherever a moment survives, and the relaxation keeps the starting symmetry unless such an order lowers it. All this is at 0 K, for perfectly ordered crystals, without zero-point energy, spin–orbit coupling or a Hubbard U.", "caveats": ["The ground state's runs didn't search the filling of the open d or f shell, so a state of lower energy, perhaps with a gap, may have been missed."]}, "values": {"volume_Å3_per_atom": 8.43, "density_g_per_cm3": 4.43, "formation_energy_eV_per_atom": -2.315, "band_gap_eV": 0.0, "magnetic_order": "antiferromagnetic", "net_spin_moment_μB_per_formula_unit": 0.0, "largest_atomic_spin_moment_μB": 1.15}, "structure": {"cell": {"a": 2.823, "c": 14.656}, "sites": [["Li", "3a", 0, 0, 0], ["V", "3b", 0, 0, 0.5], ["O", "6c", 0, 0, 0.2469]], "relaxed_in": "PBE+D3", "starting_structure": "a calculated one from the Materials Project", "before_relaxation": {"space_group": "R-3m", "cell": {"a": 2.888, "c": 14.577}, "sites": [["Li", "3a", 0, 0, 0], ["V", "3b", 0, 0, 0.5], ["O", "6c", 0, 0, 0.2451]]}}, "notes_on_the_results": {"notes": ["Relaxed LiVO₂: space group R-3m, 4 atoms in the primitive cell, 8.43 Å³ per atom, 4.43 g/cm³", "Neighbours: Li has 6 O at 2.06 Å [LiO₆ octahedron, angles 86 to 94°]. V has 6 O at 2.01 Å [VO₆ octahedron]. O has 3 V at 2.01 Å and 3 Li at 2.06 Å. The shortest Li–Li distance is 2.82 Å, V–V 2.82 Å and Li–V 2.94 Å.", "Formation energy: −2.315 eV per atom, from bcc Li (space group Im-3m), bcc V (space group Im-3m) and O₂ molecules.", "Magnetism: antiferromagnetic, with no net moment. Spins are opposed in 2/3 of the V–V pairs at 2.82 Å. The moments within atomic spheres, whose radii are about 0.4 of each atom's shortest bond and so grow with it, are V ±1.15 μB.", "This is the lowest state found from 12 collinear starts. On one structure close to the final one, rougher runs with fewer k-points give the states these energies in meV per V, by the share of V–V pairs that are opposed: this order (2/3 at 2.82 Å, 1/3 at 4.89 Å and 2/3 at 5.14 Å), −87; 2/3 at 2.82 Å, 2/3 at 4.89 Å and 1/3 at 5.14 Å, −84; 2/3 at 2.82 Å, 2/3 at 4.89 Å and 2/3 at 5.14 Å, −83; parallel (0.9 μB on V), 0. With each relaxed and with the full k-points, this state lies 83 meV per V below parallel spins. The list leaves out further states, from +0.4 up.", "This order strains the crystal by up to 1.0% and shifts atoms by up to 0.04 Å, which is averaged out in the structure above. Before that averaging, V has 6 O (2 at 1.98, 2 at 2.01 and 2 at 2.04 Å).", "Band gap (PBE+D3): none, so it is a metal. The density of states at the Fermi level, averaged over about 0.1 eV, is 0.36 per eV per atom."]}, "run_times": {"this_calculation": ["PBE+D3 single point, 19 runs: from 2 s (4 atoms, 256 k-points, spin-polarised) to 8 s (16 atoms, 200 k-points, spin-polarised, light settings) on 4 vCPUs (AMD EPYC), summing to 93 s.", "PBE+D3 single point, 3 runs (spin-polarised): from 15 s to 19 s (both of those: 8 atoms, 3,456 k-points) on 16 vCPUs, summing to 52 s.", "PBE+D3 relaxation, 5 runs (4 atoms, 1,323 k-points, spin-polarised): from 6 s (2 steps) to 12 s (14 steps) on 4 vCPUs (AMD EPYC), summing to 44 s.", "PBE+D3 relaxation, 6 runs (spin-polarised): from 7 s (8 atoms, 560 k-points, 8 steps) to 22 s (8 atoms, 3,456 k-points, 6 steps) on 16 vCPUs, summing to 92 s.", "PBE+D3 single point with band energies (16 atoms, 675 k-points, bands at 473 k-points, spin-polarised): 25 s on 16 vCPUs (Intel Xeon).", "s-dftd3, D3 dispersion energies at several volumes (4 atoms): 2 s on 4 vCPUs (AMD EPYC).", "Together these used 54 vCPU-minutes."]}}